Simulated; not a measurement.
{"formula": "SrIn2O4", "space_group": "Fd-3m", "property": "dielectric response", "method": {"name": "r²SCAN perturbation theory, at 0 K", "program": "dft", "known_error": "In our tests against measurements, in r²SCAN, electronic permittivities of main-group and closed-shell compounds were typically 4% too high (65 crystals), and static ones under 20 were 4% off (85, mostly measured at room temperature)."}, "notes": ["The indices and the reflectance, at normal incidence, hold well below the gap and above the vibrations, and the polarisability is by Clausius and Mossotti's relation.", "Tensors have x along a and y in the plane of a and b, and a Born tensor is that of the atom at its site's listed position, with a row for each direction of the field.", "The listed frequencies are harmonic, at Γ and transverse, with each degenerate set given once. Stability away from Γ wasn't calculated.", "The remaining notes are on the crystal's structure and ground state.", "The gap of an oxide of Zn, Cd, In or tetravalent Sn in r²SCAN is often half the real one."], "values": {"static_permittivity": 9.51, "electronic_permittivity": 3.79, "ionic_permittivity": 5.72, "refractive_index": 1.95, "principal_refractive_indices": [1.946, 1.946, 1.946], "birefringence": 0.0, "reflectance_below_the_gap": 0.103, "electronic_polarisability_Å3_per_formula_unit": 12.2, "static_permittivity_tensor": [[9.51, 0, 0], [0, 9.51, 0], [0, 0, 9.51]], "electronic_permittivity_tensor": [[3.79, 0, 0], [0, 3.79, 0], [0, 0, 3.79]], "born_charges_e": [{"site": "Sr", "mean": 2.46}, {"site": "In", "mean": 3.06, "tensor": [[3.06, 0.5, 0.5], [0.5, 3.06, 0.5], [0.5, 0.5, 3.06]]}, {"site": "O", "mean": -2.15, "tensor": [[-2.15, -0.05, -0.05], [-0.05, -2.15, -0.05], [-0.05, -0.05, -2.15]]}], "infrared_active_frequencies_cm-1": [122, 235, 338, 468], "permittivity_that_each_adds": [0.25, 0.6, 4.37, 0.51], "other_optical_frequencies_cm-1": [98, 143, 158, 242, 277, 299, 324, 414, 439, 500, 576, 599], "highest_polar_longitudinal_frequency_cm-1": 561}, "measured": ["Measured on SrIn2O4 (Pnma): static permittivity 12.3 (polycrystal, 96.5% dense, microwave dielectric measurement).", "Measured on SrIn2O4 (Pnma): static permittivity 11.2 (polycrystal, infrared reflectivity)."], "structure": {"origin_choice": 2, "cell": {"a": 9.471}, "sites": [["Sr", "8a", 0.125, 0.125, 0.125], ["In", "16d", 0.5, 0.5, 0.5], ["O", "32e", 0.2681, 0.2681, 0.2681]], "relaxed_in": "r²SCAN", "starting_structure": "a calculated one from the Alexandria database"}, "ground_state": {"method": "r²SCAN", "program": "dft", "energy_above_hull_meV_per_atom": 60, "magnetic_order": "none"}, "notes_on_the_results": {"notes": ["Of the 5.72 that the ions add to the mean permittivity, 4.37 comes from the vibration at 338 cm⁻¹ (kinetic energy 80% O and 20% In), 0.60 from that at 235 cm⁻¹ (76% In and 22% Sr) and 0.51 from that at 468 cm⁻¹ (92% O). The lowest vibration that adds 0.1 or more is at 122 cm⁻¹ (51% Sr and 40% In), and adds 0.25. The polar vibrations' mean frequency, weighted by what each adds and taken over inverse squares, is 289 cm⁻¹.", "The lowest optical vibration's kinetic energy is 92% In, and the highest one's 100% O.", "The structure's symmetry forbids piezoelectricity.", "The remaining notes are on the crystal's structure and ground state.", "The crystal lies 60 meV per atom above another structure of this formula, a measured one (COD 2002261) in space group Pnma."]}, "run_times": {"this_property": ["r²SCAN DFPT Γ-point phonons, permittivity and Born charges with their ground state (14 atoms, 4×4×4 k-mesh, further k-points of its own for the field's response): 34 s on 16 vCPUs (AMD EPYC)."]}}